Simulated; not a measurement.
{"formula": "Co2IrO6", "space_group": "P4_2/mnm", "property": "magnetic ground state among collinear orders", "method": {"name": "r²SCAN+U (U = 2.3 eV on Co)", "program": "The DFT code, and the DFT code for spin–orbit coupling, in r²SCAN's locally collinear form", "known_error": "On oxides and halides with a U in our tests, it told rightly whether a magnet has a net moment or is an antiferromagnet in 158 of 184, missed measured ordered moments by 0.3 μB on average, and gave an order to 10 of 11 that really have none. Its competing phases and elements may have used any of our builds. Put on one zero, their energies agreed within 0.13 meV per atom in nine of ten, but about one magnetic run in fifty ended in another state."}, "notes": ["The moments are spins alone, and a site's is that within a sphere whose radius is about 0.4 of its atom's shortest bond.", "A label such as O1 counts that element's sites, in the structure's order.", "The values with spin–orbit coupling rest on a further run, with no atom moved and the spins started along c. All the others leave it out."], "caution": "Some of these results are doubtful; see the notes after them.", "structure": {"cell": {"a": 4.359, "c": 8.816}, "sites": [["Co", "4e", 0, 0, 0.3341], ["Ir", "2a", 0, 0, 0], ["O", "4f", 0.3063, 0.3063, 0], ["O", "8j", 0.3038, 0.3038, 0.3296]], "relaxed_in": "r²SCAN+U (U = 2.3 eV on Co)", "starting_structure": "a calculated one from the Alexandria database"}, "values": {"magnetic_order": "antiferromagnetic", "kind_of_order_is_decided_in_this_method": true, "net_moment_μB_per_formula_unit": 0.0, "site_moments_μB": {"Co": [0.03, -0.03], "Ir": [0.25, -0.25], "O1": [0.06, -0.06], "O2": [0.12, -0.12]}, "with_spin_orbit": {"sizes_of_spin_moments_μB": {"Ir": 0.17}}, "without_it_on_the_same_k_points": {"sizes_of_spin_moments_μB": {"Ir": 0.26}}, "list_of_orders": [{"order": "the ground state's order (spins opposed in all of the Ir–Ir pairs at 4.35 Å)", "energy_meV_per_magnetic_atom": -646}, {"order": "parallel spins", "energy_meV_per_magnetic_atom": -617}, {"order": "parallel spins on Co with Ir opposed (1.6 μB on Co and 0.5 μB on Ir)", "energy_meV_per_magnetic_atom": 0}, {"order": "spins opposed in all of the Co–Co pairs at 2.93 Å and none at 3.41 Å (1.6 μB on Co and 0.1 μB on Ir)", "energy_meV_per_magnetic_atom": 85}]}, "ground_state": {"method": "r²SCAN+U", "program": "The DFT code, and the DFT code for spin–orbit coupling, in r²SCAN's locally collinear form", "energy_above_hull_meV_per_atom": 7}, "notes_on_the_results": {"notes": ["That build's U acts on slightly different orbitals, and its runs started from the ground state's moments, but not from its filling of the orbitals. The two runs' gaps are 0.15 eV with the coupling and 0.13 eV without it. The gap with the coupling is given as it stands, so its difference from the ground state's own gap includes the change of PAW data.", "With spin–orbit coupling, Ir's spin density can point many ways within each atom, and r²SCAN has no unique form for that. The run with it takes the locally collinear form, which follows the spin's direction at each point. The gap and Ir's spin can depend strongly on that choice, and on the code. The projected form, which is the DFT code's default and takes only the spin along one axis, tends to give narrower gaps, and the multicollinear form wider ones. None is known to be the most accurate.", "The integral of the spin density's size, whatever its direction, is 1.41 μB per formula unit with the coupling and 1.22 without it.", "By their coarse meshes of k-points, the list's energies can be several meV off.", "Spins are opposed in all of the Ir–Ir pairs at 4.36 Å and in half at 5.38 Å. The spins form (111) layers 1.5 Å apart, two up and two down.", "This is the lowest state found from 25 collinear starts. The list's distances and energies, per Ir, are from rougher runs with fewer k-points, on one structure close to the final one. With the two compared states relaxed and with the full k-points, this state lies 381 meV per Ir below the state whose large Co spins are parallel. The list leaves out further states, from +249 up.", "Parallel spins lie far closer to this order in the list, so they have a lower state than the one that was relaxed. The final difference is then too large for a coupling of the spins.", "Where a spin is spread over several atoms, as here, the gap in r²SCAN+U was mostly from a tenth to nearly all of HSE06's in our tests."]}}